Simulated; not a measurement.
{"material": "amorphous SiO₂/largely crystalline HfO₂ with an oxide layer of 50% Ce and 50% Po", "family": "dipole layers between amorphous silica and largely crystalline hafnia", "design": {"dopant": "Ce", "codopant": "Po", "share": 50}, "added_cations_1e14_per_cm2": {"Ce": 3.63, "Po": 3.63}, "method": "Learned potentials made this structure. NEP89 quenched the two films, and PET-MAD relaxed them, and then, with every mass set to 25 u, melted the middle of the stack at 5000 K, held it at 3200 K for 4.5 ps, cooled it to 1400 K in 9 ps and then to 100 K, and relaxed it. r²SCAN at 500 eV (PAW, Γ point, dipole correction) then relaxed it for up to 12 steps, towards 0.12 eV/Å. Atoms tagged 0 stayed where the potentials put them, and those tagged 2 moved as one body. The undoped stacks' and crystalline oxides' values were calculated beforehand in the DFT code, with the same PAW files. A threshold shift is the vacuum step of a blank, which is the same stack with a layer of HfO₂, less this stack's.", "check_against_measurements": "This method missed its check: for six elements, differences between mean shifts were 0.32 V off, where 0.25 was allowed and predicting no change gives 0.44. That supports a large change's direction, and not its size. The other quantities are unchecked. No measured shift was compared for Ce. No measured shift was compared for Po.", "limits": "There is no silicon channel, gate metal or fixed charge, and the layer was put at the interface by hand. The potentials have no explicit long-range electrostatics. PET-MAD's energies favour large dipoles more than r²SCAN's do, so it probably exaggerates differences between layers. The slab's free faces can set its gap. The melt's height is fixed by an assumed volume for each oxide, which the added thickness mostly repeats.", "note": "This is one small glass. Its step scatters from glass to glass by 0.6 to 1.2 V, depending on the layer, so only the mean of many is a prediction. A state's shares are as the DFT code divides it among the atoms, and another division would give other shares.", "zero_of_the_shifts": "The blank only adds HfO₂ to HfO₂, which should shift nothing, yet its vacuum step lies 0.26 ± 0.05 V from that of the stack with no layer, for an unknown cause. So the zero of these shifts is unsure by about that much, and those from the blank were mostly more negative than the measured ones.", "threshold_shift_of_all_cells_V": {"mean": -0.741, "standard_error": 0.06, "cells": 122, "mean_from_the_stack_with_no_layer": -0.474}, "r2SCAN": {"vacuum_step_hafnia_less_silica_eV": -1.221, "slab_gap_eV": 1.613, "highest_filled_state_shares": {"O": 0.95, "Si": 0.0, "Hf": 0.05, "Ce": 0.0, "Po": 0.0}, "lowest_empty_state_shares": {"O": 0.04, "Si": 0.0, "Hf": 0.0, "Ce": 0.96, "Po": 0.0}, "threshold_shift_V": -0.241, "largest_force_left_eV_per_angstrom": 0.117, "dopants": {"Ce": {"effective_coordination_number": 4.91, "oxygen_bond_angstrom": 2.248, "share_of_its_oxygens_on_Si": 0.12, "share_of_its_oxygens_on_Hf": 0.44}, "Po": {"effective_coordination_number": 3.66, "oxygen_bond_angstrom": 2.106, "share_of_its_oxygens_on_Si": 0.33, "share_of_its_oxygens_on_Hf": 0.53}}, "Si_O_Si_bridges": 43, "oxygens_on_one_Si": 10, "O_O_bonds": 0}, "structure_from_the_learned_potentials": {"cell_angstrom": [10.5, 10.5, 30.0], "elements": "O Si O O O O O O O O O O O Si Si Si O O Si Si O O O O Si Si O Si Si O Si O Si O O O O Si O Si Si O O O Si O O O O O Si O O O O O O O Si O Si O Si O O Si Si Si Si O O O Hf O O Hf Hf O O O O O O O O O O O O Hf O O O Hf O Hf O O O O O O Hf O Hf O O Hf Hf Hf O O Hf O O O Hf Hf O O O O Hf O Hf Hf O Hf O Hf O Hf O O Hf Hf O O O Hf O O O Hf Ce O Po O Ce Ce O Po O Po O O O O O Po O O O O O O Ce O", "tags": "011001110001000011001101111100011001001110000010100101100001111000110011111211222221112122211112112122211122112122221122112121221122211222111212111111111111111111111111", "positions_angstrom": [[9.02, 7.674, 6.334], [8.208, 0.356, 14.371], [2.862, 6.39, 11.397], [6.569, 7.898, 8.943], [5.704, 0.952, 7.985], [4.172, 5.375, 15.657], [7.791, 0.013, 12.839], [2.467, 1.863, 9.882], [7.184, 9.766, 6.396], [5.627, 4.313, 5.768], [6.888, 3.154, 7.652], [5.641, 6.38, 18.811], [9.786, 10.264, 6.293], [10.114, 6.482, 6.672], [3.222, 9.884, 6.614], [6.782, 3.162, 6.024], [0.415, 8.789, 12.332], [3.399, 3.363, 14.19], [4.653, 4.762, 7.033], [9.652, 3.538, 6.308], [5.668, 5.982, 10.652], [0.589, 6.981, 10.351], [3.261, 10.345, 8.166], [5.982, 2.668, 9.985], [6.251, 5.452, 12.092], [1.985, 6.227, 10.035], [1.752, 9.876, 10.387], [10.18, 7.646, 11.462], [9.175, 4.836, 8.93], [6.327, 1.685, 5.533], [5.993, 0.391, 6.461], [6.844, 9.873, 10.567], [1.388, 10.05, 11.966], [0.166, 2.249, 6.167], [3.303, 5.57, 6.609], [10.045, 6.406, 12.541], [5.41, 5.811, 7.999], [2.508, 6.942, 7.026], [5.338, 9.397, 12.88], [5.337, 2.756, 11.444], [7.754, 8.813, 9.69], [2.224, 7.022, 8.618], [3.272, 8.268, 6.533], [9.987, 6.098, 8.264], [8.67, 9.215, 6.824], [1.891, 0.118, 5.992], [8.77, 8.121, 10.78], [4.352, 3.371, 7.87], [9.5, 3.898, 13.087], [10.084, 5.055, 5.861], [0.534, 0.724, 6.696], [9.654, 4.535, 10.472], [1.067, 7.062, 6.314], [0.598, 0.855, 12.415], [6.131, 3.822, 12.339], [8.748, 9.251, 8.446], [8.274, 3.358, 5.452], [9.363, 3.619, 7.891], [5.638, 2.512, 8.458], [3.882, 3.432, 11.311], [6.38, 10.352, 12.063], [3.674, 7.598, 17.228], [9.272, 5.029, 11.998], [4.597, 10.316, 5.893], [0.81, 0.624, 8.325], [6.348, 6.304, 9.199], [2.364, 3.29, 10.691], [3.959, 9.669, 13.734], [2.168, 0.381, 9.215], [7.698, 5.417, 9.194], [6.824, 0.666, 15.197], [2.023, 4.589, 9.731], [2.211, 4.855, 20.359], [0.778, 8.097, 16.82], [3.3, 8.418, 14.58], [2.115, 0.782, 24.115], [3.91, 7.577, 19.296], [0.358, 4.078, 20.804], [3.864, 7.181, 24.547], [3.864, 9.988, 24.488], [7.362, 9.99, 24.495], [7.365, 1.931, 24.546], [3.864, 4.738, 24.493], [0.256, 0.91, 20.493], [7.33, 6.044, 20.68], [7.469, 0.863, 20.413], [9.104, 4.785, 22.539], [3.913, 6.088, 20.672], [9.113, 7.506, 22.732], [9.113, 0.784, 24.118], [5.612, 10.033, 22.534], [3.82, 3.557, 20.84], [2.281, 1.17, 18.713], [5.588, 10.266, 20.394], [5.897, 8.438, 15.626], [2.114, 6.033, 24.12], [9.085, 9.107, 18.848], [7.701, 7.475, 17.265], [9.103, 10.034, 22.533], [2.566, 3.991, 18.571], [7.362, 4.741, 24.501], [5.613, 4.785, 22.538], [5.615, 0.783, 24.119], [7.81, 5.682, 12.014], [5.594, 4.973, 20.386], [3.915, 8.878, 20.864], [3.864, 1.929, 24.545], [0.365, 3.369, 23.02], [2.063, 0.011, 20.319], [7.133, 2.347, 19.09], [2.112, 4.78, 22.537], [4.03, 0.414, 14.815], [3.866, 8.619, 23.016], [2.115, 2.254, 22.728], [5.614, 7.506, 22.734], [2.111, 10.029, 22.532], [7.412, 7.541, 19.319], [9.014, 4.813, 20.367], [0.362, 9.988, 24.485], [0.365, 7.181, 24.545], [9.242, 1.57, 14.462], [2.218, 9.051, 18.838], [0.365, 8.618, 23.015], [5.582, 3.626, 18.913], [7.364, 3.374, 23.022], [9.191, 10.266, 20.493], [7.366, 7.182, 24.548], [3.865, 3.37, 23.019], [7.381, 8.851, 20.919], [3.844, 2.307, 19.021], [0.366, 1.93, 24.544], [9.113, 6.035, 24.123], [5.616, 2.256, 22.733], [5.461, 6.112, 13.331], [0.352, 7.896, 18.95], [5.615, 6.034, 24.123], [9.114, 2.258, 22.731], [0.363, 4.739, 24.49], [8.156, 6.157, 14.948], [0.353, 2.499, 13.486], [8.153, 1.622, 17.493], [2.114, 7.503, 22.73], [7.381, 3.531, 20.864], [7.364, 8.623, 23.019], [6.046, 6.278, 15.973], [0.981, 2.808, 15.359], [7.179, 9.548, 16.699], [5.535, 1.277, 12.069], [9.992, 6.718, 15.247], [2.17, 4.198, 16.322], [1.598, 5.71, 14.597], [2.58, 9.101, 16.569], [8.691, 9.488, 15.213], [4.911, 2.309, 15.098], [8.588, 3.889, 18.58], [0.381, 8.817, 20.801], [3.88, 2.501, 16.802], [1.477, 3.422, 12.026], [3.889, 0.927, 20.66], [8.775, 3.357, 16.512], [5.54, 1.08, 18.747], [5.691, 8.855, 18.956], [9.433, 6.544, 19.418], [1.825, 6.573, 19.379], [6.87, 3.99, 16.193], [10.429, 5.185, 16.599], [3.27, 5.574, 13.379], [2.834, 10.048, 12.653]]}, "structure_after_r2SCAN": {"cell_angstrom": [10.5, 10.5, 30.0], "elements": "O Si O O O O O O O O O O O Si Si Si O O Si Si O O O O Si Si O Si Si O Si O Si O O O O Si O Si Si O O O Si O O O O O Si O O O O O O O Si O Si O Si O O Si Si Si Si O O O Hf O O Hf Hf O O O O O O O O O O O O Hf O O O Hf O Hf O O O O O O Hf O Hf O O Hf Hf Hf O O Hf O O O Hf Hf O O O O Hf O Hf Hf O Hf O Hf O Hf O O Hf Hf O O O Hf O O O Hf Ce O Po O Ce Ce O Po O Po O O O O O Po O O O O O O Ce O", "tags": "011001110001000011001101111100011001001110000010100101100001111000110011111211222221112122211112112122211122112122221122112121221122211222111212111111111111111111111111", "positions_angstrom": [[9.02, 7.674, 6.334], [8.222, 0.266, 14.251], [2.873, 6.345, 11.35], [6.569, 7.898, 8.943], [5.704, 0.952, 7.985], [4.205, 5.172, 15.551], [7.78, 0.002, 12.715], [2.479, 1.849, 9.878], [7.184, 9.766, 6.396], [5.627, 4.313, 5.768], [6.888, 3.154, 7.652], [5.908, 6.086, 18.494], [9.786, 10.264, 6.293], [10.114, 6.482, 6.672], [3.222, 9.884, 6.614], [6.782, 3.162, 6.024], [0.409, 8.757, 12.302], [3.439, 3.235, 14.055], [4.653, 4.762, 7.033], [9.652, 3.538, 6.308], [5.676, 5.969, 10.655], [0.571, 6.943, 10.351], [3.261, 10.345, 8.166], [6.012, 2.665, 9.979], [6.263, 5.426, 12.081], [1.975, 6.209, 10.011], [1.769, 9.825, 10.343], [10.155, 7.619, 11.448], [9.175, 4.836, 8.93], [6.327, 1.685, 5.533], [5.993, 0.391, 6.461], [6.845, 9.921, 10.457], [1.396, 9.992, 11.913], [0.166, 2.249, 6.167], [3.303, 5.57, 6.609], [10.022, 6.383, 12.536], [5.41, 5.811, 7.999], [2.508, 6.942, 7.026], [5.346, 9.308, 12.695], [5.325, 2.743, 11.413], [7.754, 8.81, 9.667], [2.224, 7.022, 8.618], [3.272, 8.268, 6.533], [9.987, 6.098, 8.264], [8.67, 9.215, 6.824], [1.891, 0.118, 5.992], [8.74, 8.102, 10.78], [4.352, 3.371, 7.87], [9.523, 3.85, 13.054], [10.084, 5.055, 5.861], [0.534, 0.724, 6.696], [9.663, 4.512, 10.462], [1.067, 7.062, 6.314], [0.614, 0.816, 12.315], [6.101, 3.797, 12.338], [8.748, 9.251, 8.446], [8.274, 3.358, 5.452], [9.363, 3.619, 7.891], [5.638, 2.512, 8.458], [3.891, 3.452, 11.234], [6.365, 10.336, 11.954], [3.918, 7.369, 16.982], [9.283, 4.995, 11.983], [4.597, 10.316, 5.893], [0.81, 0.624, 8.325], [6.348, 6.304, 9.199], [2.371, 3.297, 10.629], [3.999, 9.514, 13.61], [2.168, 0.381, 9.215], [7.698, 5.417, 9.194], [6.855, 0.515, 15.109], [2.002, 4.577, 9.667], [2.449, 4.567, 20.128], [0.987, 7.914, 16.597], [3.373, 8.211, 14.396], [2.376, 0.486, 23.842], [4.16, 7.29, 19.037], [0.588, 3.794, 20.528], [4.125, 6.885, 24.274], [4.125, 9.692, 24.214], [7.624, 9.694, 24.222], [7.627, 1.636, 24.272], [4.126, 4.443, 24.22], [0.546, 0.61, 20.207], [7.566, 5.762, 20.411], [7.748, 0.574, 20.085], [9.366, 4.49, 22.266], [4.175, 5.805, 20.388], [9.374, 7.211, 22.458], [9.375, 0.489, 23.844], [5.874, 9.738, 22.261], [4.065, 3.279, 20.581], [2.598, 0.747, 18.395], [5.857, 9.986, 20.129], [6.049, 8.231, 15.452], [2.376, 5.737, 23.846], [9.354, 8.823, 18.589], [7.969, 7.293, 16.989], [9.365, 9.738, 22.26], [2.704, 3.613, 18.389], [7.624, 4.445, 24.228], [5.875, 4.489, 22.265], [5.877, 0.488, 23.846], [7.82, 5.631, 12.008], [5.843, 4.678, 20.119], [4.189, 8.596, 20.589], [4.125, 1.633, 24.272], [0.626, 3.074, 22.746], [2.34, -0.31, 20.075], [7.362, 2.081, 18.794], [2.373, 4.485, 22.264], [4.125, 0.177, 14.754], [4.128, 8.323, 22.743], [2.376, 1.959, 22.455], [5.876, 7.21, 22.461], [2.373, 9.734, 22.259], [7.701, 7.258, 19.062], [9.245, 4.525, 20.089], [0.623, 9.693, 24.212], [0.626, 6.885, 24.272], [9.205, 1.538, 14.333], [2.474, 8.707, 18.628], [0.626, 8.322, 22.742], [5.791, 3.33, 18.658], [7.626, 3.079, 22.749], [9.468, 9.989, 20.229], [7.627, 6.887, 24.275], [4.126, 3.074, 22.746], [7.639, 8.566, 20.64], [4.071, 1.998, 18.758], [0.627, 1.634, 24.271], [9.374, 5.739, 23.849], [5.878, 1.961, 22.46], [5.512, 6.076, 13.341], [0.612, 7.593, 18.704], [5.877, 5.738, 23.85], [9.376, 1.962, 22.458], [0.624, 4.443, 24.217], [8.281, 5.585, 15.064], [0.393, 2.447, 13.385], [8.422, 1.455, 17.189], [2.376, 7.208, 22.457], [7.631, 3.23, 20.582], [7.625, 8.328, 22.746], [6.108, 6.043, 15.86], [0.985, 2.698, 15.246], [7.319, 9.32, 16.525], [5.495, 1.253, 12.029], [10.09, 6.491, 15.211], [2.261, 4.051, 16.245], [1.612, 5.571, 14.465], [2.804, 8.895, 16.394], [8.782, 9.386, 14.993], [5.005, 2.138, 14.917], [8.659, 3.754, 18.264], [0.64, 8.519, 20.542], [4.02, 2.308, 16.61], [1.495, 3.427, 11.967], [4.159, 0.645, 20.407], [8.754, 3.206, 16.166], [5.792, 0.778, 18.445], [5.959, 8.575, 18.676], [9.68, 6.272, 19.192], [2.077, 6.232, 19.06], [6.753, 3.547, 15.916], [10.7, 5.104, 16.588], [3.305, 5.416, 13.295], [2.826, 9.986, 12.618]]}, "run_times": ["melt and quench of 2 cells with the learned potential PET-MAD, 64 runs (168 atoms): 2,161 to 6,933 s each on 4 vCPUs (AMD EPYC, Intel Xeon).", "r²SCAN relaxation, 127 runs (168 atoms): 713 to 6,654 s each on 16 vCPUs (AMD EPYC, Intel Xeon).", "HSE06 single point, 4 runs (168 atoms): 959 to 1,657 s each on 16 vCPUs (AMD EPYC, Intel Xeon).", "r²SCAN relaxation, with no result as it passed its time limit: 21,604 s on 16 vCPUs (Intel Xeon)."]}